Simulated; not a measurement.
{"formula": "Sb2SeS2", "space_group": "Pnma", "property": "Seebeck coefficient against doping and temperature", "of": {"carriers": "holes"}, "method": {"name": "Boltzmann equation at a constant relaxation time, on r²SCAN's bands with spin–orbit coupling and without rVV10", "program": "The DFT code and BoltzTraP2 26.3.1", "known_error": "In our tests on 18 doped crystals with gaps under 1 eV in r²SCAN, it missed 76 measured coefficients by 24 μV/K in the median, and nine in ten by under 100. Our checks add no k-points between the lines that a note describes, so a value can occasionally be off by several times what they show, above all where many bands cross near an edge, as in a supercell."}, "notes": ["Each mass is that of one parabolic band with as many holes and the same conductivity or Seebeck coefficient. Those are of the holes alone, and count the undoped crystal's own among them.", "The values without an axis are for grains of all orientations side by side.", "While one sign of carrier conducts, the coefficient depends on how the relaxation time changes with energy, and not on its length. The second set of values has scattering in proportion to the density of states, which in doped crystals missed measurements by more, nearly always falling short, and sometimes had the wrong sign.", "Doping only moves the Fermi level in the static crystal's bands, which is crude at 10²¹ per cm³. Phonon drag and polarons are left out, and whether the crystal can be so doped or so heated isn't calculated.", "The remaining notes are on the crystal's structure and ground state.", "Without spin–orbit coupling, a narrow gap in r²SCAN+rVV10 of a compound of Sb, Te, Hg or Tl can be too wide as well as too narrow."], "caution": "Some of these results are doubtful; see the notes after them.", "structure": {"cell": {"a": 8.658, "b": 5.49, "c": 11.823}, "sites": [["Sb", "4c", 0.138, 0.25, 0.2345], ["Sb", "4c", 0.1504, 0.25, 0.9054], ["Se", "4c", 0.3411, 0.25, 0.0732], ["S", "4c", 0.3635, 0.25, 0.7662], ["S", "4c", 0.4018, 0.25, 0.3962]], "relaxed_in": "r²SCAN+rVV10", "starting_structure": "a calculated one from the Alexandria database"}, "values": {"net_doping_per_cm3": [1e+18, 1e+19, 1e+20, 1e+21], "seebeck_coefficient_microvolt_per_K": {"300 K": [375, 195, 74, 47], "600 K": [411, 308, 154, 77], "900 K": [-20, 267, 221, 101]}, "seebeck_coefficient_with_scattering_by_density_of_states_microvolt_per_K": {"300 K": [306, 132, 9, 44], "600 K": [388, 217, 53, 34], "900 K": [206, 248, 106, 33]}, "seebeck_coefficient_by_axis_microvolt_per_K": {"a": {"300 K": [374, 188, 61, 4], "600 K": [445, 283, 118, 26], "900 K": [232, 306, 169, 53]}, "b": {"300 K": [null, null, 81, 50], "600 K": [null, null, 167, 81], "900 K": [-60, 260, 233, 104]}, "c": {"300 K": [null, null, 36, 44], "600 K": [null, null, 102, 79], "900 K": [null, 280, 172, 103]}}, "conductivity_over_relaxation_time_1e18_per_ohm_m_s": {"300 K": [null, null, 11, 50], "600 K": [0.13, 1.1, 8.7, 50], "900 K": [0.67, 1.0, 7.2, 48]}, "conductivity_over_relaxation_time_by_axis_1e18_per_ohm_m_s": {"a": {"300 K": [0.073, 0.7, 4.9, 9.7], "600 K": [0.058, 0.51, 3.7, 9.8], "900 K": [0.18, 0.38, 2.6, 9.5]}, "b": {"300 K": [null, null, 24, 130], "600 K": [null, null, 20, 130], "900 K": [1.7, 2.5, 17, 130]}, "c": {"300 K": [null, null, 2.9, 7.1], "600 K": [null, null, 2.2, 7.4], "900 K": [null, 0.26, 1.6, 7.5]}}, "undoped_seebeck_coefficient_microvolt_per_K": {"300 K": null, "600 K": null, "900 K": -77}, "undoped_seebeck_coefficient_with_scattering_by_density_of_states_microvolt_per_K": {"300 K": 677, "600 K": 344, "900 K": 183}, "undoped_seebeck_coefficient_by_axis_microvolt_per_K": {"a": {"300 K": 520, "600 K": 311, "900 K": 201}, "b": {"300 K": null, "600 K": null, "900 K": -118}, "c": {"300 K": null, "600 K": null, "900 K": null}}, "undoped_conductivity_over_relaxation_time_1e18_per_ohm_m_s": {"300 K": null, "600 K": 0.061, "900 K": 0.67}, "undoped_conductivity_over_relaxation_time_by_axis_1e18_per_ohm_m_s": {"a": {"300 K": 4.4e-05, "600 K": 0.02, "900 K": 0.17}, "b": {"300 K": null, "600 K": 0.15, "900 K": 1.7}, "c": {"300 K": null, "600 K": null, "900 K": null}}, "undoped_carriers_of_each_sign_per_cm3": {"300 K": 460000000000000.0, "600 K": 3e+17, "900 K": 3.8e+18}, "fermi_level_below_the_valence_band_top_eV": {"300 K": [-0.05, 0.02, 0.15, 0.35], "600 K": [-0.16, -0.04, 0.11, 0.35], "900 K": [-0.2, -0.13, 0.06, 0.33]}, "conductivity_mass_in_electron_masses": {"300 K": [null, null, 0.27, 0.56], "600 K": [0.26, 0.27, 0.32, 0.56], "900 K": [0.34, 0.35, 0.39, 0.58]}, "seebeck_mass_in_electron_masses": {"300 K": [0.4, 0.43, 0.55, 1.6], "600 K": [0.53, 0.55, 0.69, 1.3], "900 K": [0.72, 0.73, 0.84, 1.2]}, "highest_power_factor_over_relaxation_time_1e10_W_per_m_K2_s": {"300 K": null, "600 K": 31, "900 K": 52}, "doping_at_that_power_factor_per_cm3": {"300 K": null, "600 K": 8e+20, "900 K": 7e+20}, "seebeck_coefficient_at_that_power_factor_microvolt_per_K": {"300 K": null, "600 K": 88, "900 K": 123}, "with_a_coefficient_of_at_least_100_microvolt_per_K": {"highest_power_factor_over_relaxation_time_1e10_W_per_m_K2_s": {"300 K": null, "600 K": 30}, "doping_at_that_power_factor_per_cm3": {"300 K": null, "600 K": 5e+20}, "seebeck_coefficient_at_that_power_factor_microvolt_per_K": {"300 K": null, "600 K": 100}}, "gap_of_these_bands_eV": 0.53}, "ground_state": {"method": "r²SCAN+rVV10", "program": "dft", "energy_above_hull_meV_per_atom": 89, "magnetic_order": "none"}, "notes_on_the_results": {"notes": ["The undoped crystal's own electrons and holes change the coefficient by 10 μV/K or more up to 10¹⁸ per cm³ at 600 K and up to 10¹⁹ at 900 K, and the second set's often at heavier doping and lower temperature too. Those values, of which some even have their sign reversed, hang on the gap, and on giving electrons and holes the same relaxation time. r²SCAN usually makes a gap too narrow. HSE06 gives these bands a gap of 0.73 eV.", "The bands have a gap of 0.53 eV, against a gap of 0.54 eV without spin–orbit coupling.", "Within 0.3 eV of their top, the valence bands have maxima at a point near k = (0, 0.47, 0) (2 valleys). Here k is in the reciprocal axes of the conventional cell. Valleys with a barrier of under 15 meV between them count as one. Where two bands cross, the interpolation can make the crossing look like a valley.", "The sums count the calculated bands' states within 1.2 eV of the band edges, with BoltzTraP2's limit on the Fermi function's argument (fd._FD_XMAX) set to 60. For the second set, our script finds the mean squared velocity at each energy in bins of 0.005 meV, on up to eight randomly shifted k-meshes.", "BoltzTraP2 interpolated the bands from 1,203 k-points that symmetry leaves distinct, and misses further points near the edges by about 4 meV. The crystal's lattice planes lie up to 11.8 Å apart, so each k-point near a band edge was put on a line of 16 across the zone, at right angles to those planes. As a check, the sums were repeated with lines of half as many, and with a Fourier series that is smoother from one line to the next, each time with other random shifts. That changes the given tables of Seebeck coefficients and conductivities by 5% or less, with a coefficient's size taken as at least 86 μV/K and at most 500. Any that it changes by over 5%, or doesn't give, is null, as is an axis's coefficient wherever its conductivity is. So is any mass or power factor that rests on one, or itself changes by over 10%, or whose best doping isn't settled.", "The undoped values hang on the gap, and the coefficient above all on the assumption that electrons and holes have the same relaxation time. At 900 K the two sets disagree even in its sign, so the bands alone don't settle it. At 300 K they hold only for a perfect crystal, since a real one's defects can outnumber so few carriers.", "The highest power factor is sought among the dopings of 10¹⁷ to 10²¹ per cm³ that give the coefficient the carriers' own sign, and leave the Fermi level within 0.5 eV of the gap. At 600 K its coefficient is under 100 μV/K in size, so the carriers' own conduction of heat would leave a poor thermoelectric.", "The remaining notes are on the crystal's structure and ground state.", "Another structure of this formula, one built by analogy with a form of Sb₂Te₂Se, in space group R-3m, whose strongest bonds, judged by their lengths, form layers, lies 13 meV per atom below the crystal."]}, "run_times": {"this_property": ["r²SCAN single point (20 atoms, 24 k-points): 18 s on 4 vCPUs (Intel Xeon 6975P-C).", "r²SCAN single point (20 atoms, 80 k-points): 13 s on 16 vCPUs (AMD EPYC).", "r²SCAN single point with band energies (20 atoms, 54 k-points, bands at 79 k-points): 18 s on 16 vCPUs (AMD EPYC).", "r²SCAN single point with band energies, 3 runs (20 atoms, 54 k-points): from 24 s (bands at 22 k-points) to 44 s (bands at 35 k-points) on 4 vCPUs, summing to 1.8 min.", "r²SCAN+SOC single point with band energies, 5 runs (20 atoms, 36 k-points): from 40 s (bands at 24 k-points) to 2.6 min (bands at 160 k-points) on 16 vCPUs (AMD EPYC), summing to 9.5 min.", "r²SCAN+SOC single point with band energies, 5 runs (20 atoms, 36 k-points, bands at 145 k-points): 2.8 to 7.1 min each on 16 vCPUs (Intel Xeon), summing to 24 min.", "BoltzTraP2, band interpolation and Boltzmann transport, 3 runs (20 atoms, 20 bands): from 24 s to 36 s (both of those: 1,203 irreducible k-points) on 4 vCPUs (AMD EPYC), summing to 88 s.", "BoltzTraP2, band interpolation and search for valleys (20 atoms, 20 bands, 484 irreducible k-points): 9 s on 4 vCPUs (AMD EPYC).", "Together these used 9.3 vCPU-hours."]}}